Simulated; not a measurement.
{"formula": "Sr4Ta2O9", "space_group": "P6_3/m", "property": "point defect", "of": {"defect": "Li on Sr's site", "site": ["Sr", "4f", "1/3", "2/3", 0.1375]}, "method": {"name": "DD-RSH-CAM supercell at one k-point, with the atoms held where r²SCAN left them after a search in PBEsol, and corrected for its size", "program": "VASP 6.6.1, with our DFT code for the band gap and the permittivities, and pydefect 0.10.1 for the correction", "known_error": "Four deep acceptors' levels were 0.4 to 1.2 eV deeper than measured."}, "notes": ["This Li has no valence electron left to give once the defect's charge is −1, so at +1 the further holes are on the host's atoms. Only the nearest neighbours are listed, so longer bonds may be left out.", "The remaining notes are on the crystal's structure and ground state.", "In a wide-gap oxide of Ti, V, Nb, Ta, Mo or W, the gap in r²SCAN is typically 0 to 15% below the measured edge of absorption, by our tests."], "caution": "Some of these results are doubtful; see the notes after them.", "structure": {"cell": {"a": 5.885, "c": 15.69}, "sites": [["Sr", "2a", 0, 0, 0.25], ["Sr", "2b", 0, 0, 0], ["Sr", "4f", "1/3", "2/3", 0.1375], ["Ta", "4f", "1/3", "2/3", 0.6548], ["O", "6h", 0.4495, 0.04, 0.25], ["O", "12i", 0.0823, 0.3506, 0.6029]], "relaxed_in": "r²SCAN", "starting_structure": "a calculated one from the Alexandria database"}, "values": {"host_band_gap_eV": 7.62, "stable_charges": [1, -1], "transition_levels": [{"charges": "+1/-1", "above_valence_band_eV": 2.41, "below_conduction_band_eV": 5.21}]}, "ground_state": {"method": "r²SCAN", "program": "our DFT code", "energy_above_hull_meV_per_atom": 7, "magnetic_order": "none"}, "notes_on_the_results": {"notes": ["Charges from +1 to −1 were calculated, in a supercell of 90 atoms whose images lie 10.2 Å apart. There, at one mean-value k-point, away from Γ, VASP relaxed 13 defect structures with PBEsol, and then, with r²SCAN, the best at each charge that the defect held. A relaxation stops, often at its first step in the second functional, once it is predicted to gain under 4 meV more in the first or 8 meV in the second, and that gain is counted. One that runs out of steps may have up to 50 meV left. The size correction (after Kumagai and Oba) uses a static permittivity of 15 to 24 by axis. Of three sites it is on the one that is lowest at a charge of −1, by 0.44 and 0.59 eV in PBEsol. Its other charges were started only there, and on another site its levels may differ.", "VASP then ran DD-RSH-CAM on three of the defect's structures and on the perfect cell, with the atoms held. Those are the states that were stable in r²SCAN or might become so, and the hybrid hasn't tested any other charge. The valence-band top is the perfect cell's highest level, moved by r²SCAN's step from its k-point to the true top, and the gap of 7.6 eV is DD-RSH-CAM's by our DFT code. These values leave out spin–orbit coupling, which narrows the ground state's gap by 0.03 eV. DD-RSH-CAM's share of exact exchange falls from 100% at short range to 29% at long range, which is the inverse of the crystal's electronic permittivity, and is half way between at 0.3 Å. Where a band edge is made of d levels whose shell isn't full, DD-RSH-CAM's gap can be far too wide: by 1 to 3 eV in the monoxides from MnO to NiO (Liu et al., 2020, J. Phys.: Condens. Matter 32, 015502). In our tests it is 0.7 eV too wide in TiO₂, whose shell is empty, and in LiCoO₂, whose cobalt has no moment, it is 6.5 eV where HSE06 gives 4.2.", "As the Fermi level rises through the gap, the defect's charge goes from +1 to −1. (+1/−1) lies 2.41 eV above the valence-band top and 5.21 eV below the conduction-band bottom. It takes more than one electron at once (negative U), and there the charge 0 lies 0.28 eV higher.", "Counting from the valence-band top, the study from r²SCAN's energies, in HSE06's gap of 5.9 eV, has (+1/−1) at 1.13 eV. That puts (+1/−1) 4.76 eV below HSE06's conduction-band bottom.", "At a charge of −1, it has 3 O at 2.02 to 2.17 Å, where Sr had 6 O at 2.46 to 2.63 Å (of which 3 O are now 2.87 to 3.21 Å away), and lies 0.6 Å off the site. At a charge of +1, it has 5 O at 2.11 to 2.68 Å, where Sr had 6 O at 2.46 to 2.63 Å (of which 1 O is now 2.92 Å away), and lies 0.5 Å off the site, and one O atom has moved 1.3 Å towards the defect's site, and two O have formed a bond of 1.51 Å.", "At a charge of +1, DD-RSH-CAM leaves a force of 1.6 eV/Å, net of any in the perfect cell, on an atom, so that state might gain up to some tenths of an eV by relaxing.", "The remaining notes are on the crystal's structure and ground state.", "The crystal lies 7 meV per atom above another structure of this formula, one from Alexandria in space group P2_1/c."]}, "run_times": {"this_property": ["Our DFT code, r²SCAN DFPT permittivity and Born charges with their ground state (30 atoms, 32 k-points, further k-points of its own for the field's response): 27 s on 16 vCPUs (AMD EPYC).", "Our DFT code, RPA@r²SCAN dielectric matrix at one q-point with its ground state (30 atoms, 4 k-points, 1,964 empty bands, 150 eV screening cutoff): 80 s on 16 vCPUs (AMD EPYC).", "Our DFT code, DD-RSH-CAM single point (30 atoms, 32 k-points): 2.0 min on 16 vCPUs (AMD EPYC).", "Our DFT code, DD-RSH-CAM's screened stand-in single point with band energies (30 atoms, 32 k-points, bands at 2 k-points): 3.5 min on 16 vCPUs (AMD EPYC).", "Our DFT code, HSE06 single point with band energies (30 atoms, 32 k-points, bands at 2 k-points): 2.7 min on 16 vCPUs (AMD EPYC).", "Our DFT code, r²SCAN single point with band energies (30 atoms, 50 k-points, bands at 4 k-points): 17 s on 4 vCPUs (AMD EPYC).", "Our DFT code, r²SCAN DFPT Γ-point phonons, permittivity and Born charges with their ground state (30 atoms, 32 k-points, further k-points of its own for the field's response): 62 s on 16 vCPUs (AMD EPYC).", "pydefect, finite-size charge corrections, 13 runs: 2 to 3 s each on 4 vCPUs, summing to 31 s.", "Its runs, timed or not, include those on the perfect crystal, and the semilocal search for the defect's structures."]}}